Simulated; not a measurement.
{"formula": "Ba2Au3Al5", "space_group": "Ibam", "property": "electric field gradients and quadrupole couplings", "method": {"name": "r²SCAN", "program": "dft", "known_error": "These runs use's own PAW data, which differ from the ground state's."}, "notes": ["The gradients are for atoms at rest. Vzz is the tensor's principal value of largest size. A coupling is the size of eQVzz/h, for the isotope's tabulated quadrupole moment Q (Stone, IAEA, INDC(NDS)-0833, 2021). A site's number counts its element's sites in the structure's order.", "Spin–orbit coupling is left out, which can move the gradients at and beside Au. In our tests it moved some heavy elements' by next to nothing, and Bi's in Bi₂Se₃ by over half."], "caution": "Some of these results are doubtful; see the notes after them.", "structure": {"cell": {"a": 11.025, "b": 12.818, "c": 6.471}, "sites": [["Ba", "8j", 0.2498, 0.1275, 0], ["Au", "4a", 0, 0, 0.25], ["Au", "8j", 0.126, 0.3776, 0], ["Al", "4b", 0.5, 0, 0.25], ["Al", "8g", 0, 0.2564, 0.25], ["Al", "8j", 0.1271, 0.8794, 0]], "relaxed_in": "r²SCAN", "starting_structure": "a calculated one from the Alexandria database"}, "values": {"sites": {"Ba": {"Vzz_1e21_V_per_m2": 5.03, "asymmetry": 0.1, "isotope": "137Ba", "quadrupole_coupling_size_MHz": 28.7, "highest_NQR_line_MHz": 14.4}, "Au1": {"Vzz_1e21_V_per_m2": 1.48, "asymmetry": 0.69, "Vzz_axis": "along a", "isotope": "197Au", "quadrupole_coupling_size_MHz": 19.5, "highest_NQR_line_MHz": 10.5}, "Au2": {"Vzz_1e21_V_per_m2": 3.95, "asymmetry": 0.89, "Vzz_axis": "at 73° to its shortest bond (to Al)", "isotope": "197Au", "quadrupole_coupling_size_MHz": 52.2, "highest_NQR_line_MHz": 29.4}, "Al1": {"Vzz_1e21_V_per_m2": -0.42, "asymmetry": 0.34, "isotope": "27Al", "quadrupole_coupling_size_MHz": 1.48, "highest_NQR_line_MHz": 0.436}, "Al2": {"Vzz_1e21_V_per_m2": -1.49, "asymmetry": 0.14, "isotope": "27Al", "quadrupole_coupling_size_MHz": 5.29, "highest_NQR_line_MHz": 1.58}, "Al3": {"Vzz_1e21_V_per_m2": 0.23, "asymmetry": 0.52, "isotope": "27Al", "quadrupole_coupling_size_MHz": 0.822, "highest_NQR_line_MHz": 0.235}}}, "ground_state": {"method": "r²SCAN", "program": "dft", "energy_above_hull_meV_per_atom": 34, "magnetic_order": "none"}, "notes_on_the_results": {"notes": ["At Au1, a coarser mesh of k-points changes the gradient by 7%.", "By Löwdin's projections in the DFT code, Au1's d orbitals hold 9.60 electrons, and dxy + dx²−y² − (dxz + dyz)/2 − dz² is 0.00, with z along the axis of Vzz; Au2's d orbitals hold 9.56 electrons, and dxy + dx²−y² − (dxz + dyz)/2 − dz² is 0.00, with z along the axis of Vzz. These counts move charge from anions to cations, so they compare only between sites with like neighbours, and to about 0.03 electron. A positive imbalance makes Vzz more positive, but uneven p orbitals, which aren't counted, often outweigh it.", "The gradient at Au1 and Au2 is less sure than the known error says. Those of linear gold(I) were 11 to 38% too small, and those of square-planar gold(III) up to 1.9 mm/s off, most of all where the measured one is near zero.", "At Ba, Al1, Al2 and Al3, a coarser mesh of k-points may change the gradient by up to a quarter, or by 0.04 × 10²¹ V/m² where it is small.", "Where the asymmetry is near 1, Vzz's sign and axis say little."]}, "run_times": {"this_property": ["r²SCAN single point with electric field gradients (20 atoms, 500 k-points): 80 s on 4 vCPUs (Intel Xeon).", "r²SCAN single point with electric field gradients on a coarser k-mesh as a check (20 atoms, 256 k-points): 1.8 min on 4 vCPUs (Intel Xeon).", "r²SCAN single point (20 atoms, 256 k-points): 32 s on 16 vCPUs (AMD EPYC).", "Together these used 21 vCPU-minutes."]}}